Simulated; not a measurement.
{"formula": "AgGa2Al", "space_group": "P3m1", "property": "optical response and colour of a metal", "method": {"name": "r²SCAN", "program": "dft", "known_error": "In our tests on 21 metals, its reflectance near 633 nm missed the measured one by 4 percentage points in the median, but by 19 to 28 in copper, TiN and AuAl₂, and in an earlier test by 38 in VN."}, "notes": ["The spectrum is that of independent particles, without local fields or spin–orbit coupling. The free electrons' damping isn't calculated, but taken as 0.1 eV. The transitions between bands are smeared by 0.1 eV, and their lifetimes, which would smooth peaks and dips, are left out.", "A reflectance is a flat surface's at normal incidence, and the colour is that of its mirror reflection in daylight. They and ε are means over polarisations. The film is free-standing and has that mean ε, and the sunlight is AM1.5G. The sphere is far smaller than the wavelength, and a value for a range is a mean over photon energy. The dip is the lowest clear local minimum from 390 to 750 nm, and its place is only rough.", "r²SCAN puts the filled d bands of Ag too high, so any transitions from them begin too low, in a true metal by some tenths of an eV.", "The lowest plasmon is taken as the first energy at which ε₁ rises through zero with an ε₂ under 2, or under 5 if that zero is sharp. The strongest peak of energy loss can lie far higher. Over 8 eV ε₁ often grazes zero, so the plasmon can be many eV wide, and another zero could have counted. Its energy hasn't been tested against measurement."], "values": {"unscreened_plasma_energy_of_free_electrons_eV": 9.55, "least_unscreened_plasma_energy_over_polarisations_eV": 9.23, "polarisation_of_plasmon_and_onset": "none, as they are those of the mean ε", "lowest_plasmon_eV": 13.06, "interband_onset_eV": null, "reflectance_percent": {"450 nm": 82, "550 nm": 86, "633 nm": 87, "650 nm": 86}, "permittivity_at_633_nm": {"ε1": -41, "ε2": 22}, "dip_in_reflectance": {"wavelength_nm": 480, "reflectance_percent": 81}, "interband_ε2": {"0.5 eV": 162, "0.75 eV": 127, "1 eV": 58, "1.25 eV": 47, "1.5 eV": 32, "2 eV": 19, "3 eV": 10, "5 eV": 1.8}, "plasmonic_quality_−ε1/ε2_at_633_nm": 1.9, "colour_CIELAB": {"L*": 94, "a*": 1, "b*": 2, "C*": 2}, "sunlight_absorbed_by_an_opaque_piece_percent": 13, "daylight_through_a_10_nm_film_percent": 13, "width_of_hyperbolic_range_eV": 0.0, "absorption_of_a_small_sphere_in_water_um2_per_um3": {"400 to 700 nm": 5.2, "700 to 1350 nm": 1.1}, "mean_interband_ε2_from_800_to_2500_nm": 80}, "structure": {"cell": {"a": 2.926, "c": 9.362}, "sites": [["Ag", "1a", 0, 0, 0], ["Ga", "1a", 0, 0, 0.2816], ["Ga", "1b", "1/3", "2/3", 0.7612], ["Al", "1c", "2/3", "1/3", 0.5217]], "relaxed_in": "r²SCAN", "starting_structure": "a calculated one from the Alexandria database"}, "ground_state": {"method": "r²SCAN", "program": "dft", "energy_above_hull_meV_per_atom": 118, "magnetic_order": "none"}, "notes_on_the_results": {"notes": ["The free electrons' plasma energy is 9.55 eV (9.7 across c and 9.2 along c). With the transitions between bands, the lowest plasmon lies at 13.06 eV, where the mean ε₁ rises through zero and ε₂, with the free electrons' part, is 0.47.", "Up to 8 eV, the mean ε₂ of the transitions between bands has a local peak of 161 at 0.5 eV. It is already over 1 at 0.3 eV, the lowest energy that is looked at, so no onset is given. A clear window, in which it stays under 1 just above the plasmon, is looked for only where the plasmon lies under 5 eV.", "At 633 nm, depending on the polarisation, it reflects 90% across c and 81% along c, a contrast of 9 points.", "The absorption of a small sphere of it in water has no strong, clear peak between 0.5 and 5 eV, but rises to 76 μm² per μm³ by 5 eV. The sphere's plasmon needs ε₁ near −3.5 and a small ε₂."]}, "run_times": {"this_property": ["r²SCAN single point with independent-particle optics (4 atoms, 900 k-points, 450-point k-mesh for the optics, 47 bands, k·p interpolation between the k-points): 39 s on 4 vCPUs (Intel Xeon)."]}}